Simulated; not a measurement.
{"formula": "RbMn4(PO4)3", "space_group": "Pnnm", "property": "magnetic ground state among collinear orders", "method": {"name": "r²SCAN+U (U = 1.7 eV on Mn)", "program": "dft", "known_error": "On oxides and halides with a U in our tests, it told rightly whether a magnet has a net moment or is an antiferromagnet in 158 of 184, missed measured ordered moments by 0.3 μB on average, and gave an order to 10 of 11 that really have none. Its competing phases and elements may have used any of our builds. Put on one zero, their energies agreed within 0.13 meV per atom in nine of ten, but about one magnetic run in fifty ended in another state."}, "notes": ["The moments are spins alone, and a site's is that within a sphere whose radius is about 0.4 of its atom's shortest bond.", "A label such as Mn1 counts that element's sites, in the structure's order.", "In our tests on oxides of divalent Mn or Ni, the gap in r²SCAN with a U was mostly too narrow, by up to 1.8 eV."], "caution": "Some of these results are doubtful; see the notes after them.", "structure": {"cell": {"a": 9.894, "b": 16.809, "c": 6.453}, "sites": [["Rb", "4g", 0.2036, 0.0329, 0], ["Mn", "4g", 0.0436, 0.5952, 0], ["Mn", "4g", 0.4774, 0.6405, 0], ["Mn", "8h", 0.2512, 0.2965, 0.2524], ["P", "4g", 0.0423, 0.2184, 0], ["P", "4g", 0.2869, 0.4624, 0], ["P", "4g", 0.4576, 0.1684, 0], ["O", "4g", 0.1134, 0.7737, 0], ["O", "4g", 0.1048, 0.3045, 0], ["O", "4g", 0.1328, 0.4768, 0], ["O", "4g", 0.3542, 0.5437, 0], ["O", "4g", 0.3869, 0.2532, 0], ["O", "4g", 0.387, 0.8163, 0], ["O", "8h", 0.0853, 0.6244, 0.3053], ["O", "8h", 0.0945, 0.1788, 0.1977], ["O", "8h", 0.1684, 0.912, 0.3103]], "relaxed_in": "r²SCAN+U (U = 1.7 eV on Mn)", "starting_structure": "a measured one from the Crystallography Open Database"}, "values": {"magnetic_order": "antiferromagnetic", "kind_of_order_is_decided_in_this_method": true, "net_moment_μB_per_formula_unit": 0.0, "site_moments_μB": {"Mn1": [4.17, -4.17], "Mn2": [4.15, -4.15], "Mn3": [4.23, -4.23], "O1": [0.04, -0.04], "O3": [0.05, -0.05], "O6": [0.04, -0.04], "O8": [0.03, -0.03]}, "list_of_orders": [{"order": "the ground state's order (spins opposed in none of the Mn3–Mn3 pairs at 3.20 Å, none of the Mn1–Mn1 pairs at 3.31 Å and all of the Mn2–Mn3 pairs at 3.31 Å)", "energy_meV_per_magnetic_atom": -6.2}, {"order": "spins opposed in none of the Mn3–Mn3 pairs at 3.20 Å, all of the Mn1–Mn1 pairs at 3.31 Å and all of the Mn2–Mn3 pairs at 3.31 Å", "energy_meV_per_magnetic_atom": -6.1}, {"order": "spins opposed in all of the Mn3–Mn3 pairs at 3.20 Å, all of the Mn1–Mn1 pairs at 3.31 Å and all of the Mn2–Mn3 pairs at 3.31 Å", "energy_meV_per_magnetic_atom": -5.5}, {"order": "parallel spins", "energy_meV_per_magnetic_atom": 0}]}, "ground_state": {"method": "r²SCAN+U", "program": "dft", "energy_above_hull_meV_per_atom": 0}, "notes_on_the_results": {"notes": ["By their coarse meshes of k-points, the list's energies can be several meV off.", "Spins are parallel out to 3.26 Å, and opposed in all of the Mn2–Mn3 pairs at 3.31 Å and in all of the Mn1–Mn3 pairs at 3.81 Å.", "This is the lowest state found from 84 collinear starts. The list's distances and energies, per Mn, are from rougher runs with fewer k-points, on the structure relaxed from parallel spins. With the full k-points, and relaxed only where that promised a gain, this state lies 6.2 meV per Mn below parallel spins. Relaxing this order promised next to no gain, so its structure is the one to which the parallel start relaxed. The list leaves out further states, from −5.2 up."]}}